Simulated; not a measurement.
{"formula": "C30H26F8S2", "space_group": "P-1", "property": "electric field gradients and quadrupole couplings", "method": {"name": "r²SCAN+rVV10", "program": "dft", "known_error": "In our tests on 74 crystals, 83 quadrupole couplings of various elements lay typically 10% from the measured ones, and within 25% four times in five, though small ones can be far off."}, "notes": ["The gradients are for atoms at rest. Vzz is the tensor's principal value of largest size. A coupling is the size of eQVzz/h, for the isotope's tabulated quadrupole moment Q (Stone, IAEA, INDC(NDS)-0833, 2021). A site's number counts its element's sites in the structure's order.", "Our tests had no ²H. Where water or a CH₃, NH₃ or NH₄ group turns, a measured coupling is an average, and can be far smaller.", "The remaining notes are on the crystal's structure and ground state.", "In a crystal of molecules, the gap in r²SCAN+rVV10 was typically 35 to 45% narrower than by G₀W₀ in our tests."], "caution": "Some of these results are doubtful; see the notes after them.", "structure": {"cell": {"a": 4.474, "b": 10.56, "c": 13.335, "alpha": 98.66, "beta": 93.62, "gamma": 100.28}, "sites": [["C", "2i", 0.0128, 0.1274, 0.4977], ["C", "2i", 0.2009, 0.9586, 0.5728], ["C", "2i", 0.2156, 0.0925, 0.5708], ["C", "2i", 0.2315, 0.905, 0.7492], ["C", "2i", 0.2396, 0.8458, 0.9256], ["C", "2i", 0.2054, 0.6451, 0.2471], ["C", "2i", 0.2847, 0.535, 0.2788], ["C", "2i", 0.3356, 0.3238, 0.6005], ["C", "2i", 0.3792, 0.9026, 0.6484], ["C", "2i", 0.3556, 0.7695, 0.2904], ["C", "2i", 0.402, 0.7928, 0.0097], ["C", "2i", 0.4078, 0.8527, 0.8301], ["C", "2i", 0.407, 0.2091, 0.6315], ["C", "2i", 0.405, 0.6477, 0.9843], ["C", "2i", 0.482, 0.4482, 0.6449], ["H", "2i", -0.0002, 0.8469, 0.734], ["H", "2i", 0.0124, 0.7848, 0.9048], ["H", "2i", 0.2022, 0.9437, 0.9554], ["H", "2i", 0.2072, 1.005, 0.7785], ["H", "2i", 0.1727, 0.5909, 0.9689], ["H", "2i", 0.2879, 0.811, 0.0791], ["H", "2i", 0.3885, 0.8014, 0.6172], ["H", "2i", 0.3669, 0.0844, 0.1498], ["H", "2i", 0.3634, 0.1525, 0.973], ["H", "2i", 0.4478, 0.7559, 0.7982], ["H", "2i", 0.3851, 0.0466, 0.3392], ["H", "2i", 0.474, 0.3752, 0.0828], ["H", "2i", 0.4823, 0.3865, 0.9528], ["S", "2i", 0.0551, 0.2957, 0.5009], ["F", "2i", -0.0255, 0.6304, 0.1754], ["F", "2i", 0.1337, 0.4167, 0.2369], ["F", "2i", 0.2488, 0.8659, 0.2542], ["F", "2i", 0.3972, 0.5521, 0.6134]], "relaxed_in": "r²SCAN+rVV10", "starting_structure": "a measured one from the Crystallography Open Database"}, "values": {"sites": {"C1": {"Vzz_1e21_V_per_m2": -2.33, "asymmetry": 0.31}, "C2": {"Vzz_1e21_V_per_m2": 2.13, "asymmetry": 0.19}, "C3": {"Vzz_1e21_V_per_m2": -1.33, "asymmetry": 0.94}, "C4": {"Vzz_1e21_V_per_m2": 0.75, "asymmetry": 0.54}, "C5": {"Vzz_1e21_V_per_m2": -0.4, "asymmetry": 0.64}, "C6": {"Vzz_1e21_V_per_m2": 4.23, "asymmetry": 0.4}, "C7": {"Vzz_1e21_V_per_m2": 4.11, "asymmetry": 0.52}, "C8": {"Vzz_1e21_V_per_m2": -1.55, "asymmetry": 0.2}, "C9": {"Vzz_1e21_V_per_m2": -1.09, "asymmetry": 0.85}, "C10": {"Vzz_1e21_V_per_m2": 4.15, "asymmetry": 0.51}, "C11": {"Vzz_1e21_V_per_m2": -0.48, "asymmetry": 0.6}, "C12": {"Vzz_1e21_V_per_m2": 0.37, "asymmetry": 0.98}, "C13": {"Vzz_1e21_V_per_m2": 0.93, "asymmetry": 0.13}, "C14": {"Vzz_1e21_V_per_m2": 0.35, "asymmetry": 0.41}, "C15": {"Vzz_1e21_V_per_m2": 4.25, "asymmetry": 0.45}, "H1": {"Vzz_1e21_V_per_m2": 2.7, "asymmetry": 0.03, "isotope": "2H", "quadrupole_coupling_size_MHz": 0.187, "highest_NQR_line_MHz": 0.142}, "H2": {"Vzz_1e21_V_per_m2": 2.72, "asymmetry": 0.02, "isotope": "2H", "quadrupole_coupling_size_MHz": 0.188, "highest_NQR_line_MHz": 0.142}, "H3": {"Vzz_1e21_V_per_m2": 2.74, "asymmetry": 0.03, "isotope": "2H", "quadrupole_coupling_size_MHz": 0.189, "highest_NQR_line_MHz": 0.143}, "H4": {"Vzz_1e21_V_per_m2": 2.71, "asymmetry": 0.03, "isotope": "2H", "quadrupole_coupling_size_MHz": 0.187, "highest_NQR_line_MHz": 0.142}, "H5": {"Vzz_1e21_V_per_m2": 2.8, "asymmetry": 0.02, "isotope": "2H", "quadrupole_coupling_size_MHz": 0.193, "highest_NQR_line_MHz": 0.146}, "H6": {"Vzz_1e21_V_per_m2": 2.78, "asymmetry": 0.03, "isotope": "2H", "quadrupole_coupling_size_MHz": 0.192, "highest_NQR_line_MHz": 0.145}, "H7": {"Vzz_1e21_V_per_m2": 2.68, "asymmetry": 0.05, "isotope": "2H", "quadrupole_coupling_size_MHz": 0.185, "highest_NQR_line_MHz": 0.141}, "H8": {"Vzz_1e21_V_per_m2": 2.72, "asymmetry": 0.02, "isotope": "2H", "quadrupole_coupling_size_MHz": 0.188, "highest_NQR_line_MHz": 0.142}, "H9": {"Vzz_1e21_V_per_m2": 2.74, "asymmetry": 0.02, "isotope": "2H", "quadrupole_coupling_size_MHz": 0.189, "highest_NQR_line_MHz": 0.143}, "H10": {"Vzz_1e21_V_per_m2": 2.72, "asymmetry": 0.03, "isotope": "2H", "quadrupole_coupling_size_MHz": 0.188, "highest_NQR_line_MHz": 0.142}, "H11": {"Vzz_1e21_V_per_m2": 2.82, "asymmetry": 0.02, "isotope": "2H", "quadrupole_coupling_size_MHz": 0.195, "highest_NQR_line_MHz": 0.147}, "H12": {"Vzz_1e21_V_per_m2": 2.82, "asymmetry": 0.03, "isotope": "2H", "quadrupole_coupling_size_MHz": 0.195, "highest_NQR_line_MHz": 0.148}, "H13": {"Vzz_1e21_V_per_m2": 2.83, "asymmetry": 0.02, "isotope": "2H", "quadrupole_coupling_size_MHz": 0.196, "highest_NQR_line_MHz": 0.148}, "S": {"Vzz_1e21_V_per_m2": 19.1, "asymmetry": 0.99, "isotope": "33S", "quadrupole_coupling_size_MHz": 32.1, "highest_NQR_line_MHz": 18.5}, "F1": {"Vzz_1e21_V_per_m2": 29.1, "asymmetry": 0.13}, "F2": {"Vzz_1e21_V_per_m2": 28.9, "asymmetry": 0.14}, "F3": {"Vzz_1e21_V_per_m2": 28.5, "asymmetry": 0.16}, "F4": {"Vzz_1e21_V_per_m2": 28.5, "asymmetry": 0.12}}}, "ground_state": {"method": "r²SCAN+rVV10", "program": "dft", "energy_above_hull_meV_per_atom": 197, "magnetic_order": "none"}, "notes_on_the_results": {"notes": ["By Löwdin's projections, S's p orbital along the axis of Vzz holds 0.95 electrons, and the two across it 1.53 each on average. These counts move charge from anions to cations, so they compare only between sites with like neighbours, and to about 0.03 electron. In our tests such counts followed large changes of a gradient, but not always those of about 10%.", "Where the asymmetry is near 1, Vzz's sign and axis say little.", "The remaining notes are on the crystal's structure and ground state.", "Its volume ends 5% smaller than in the measured structure from which it began. The calculation leaves out thermal and zero-point expansion."]}, "run_times": {"this_property": ["r²SCAN+rVV10 single point with electric field gradients (66 atoms, 72 k-points): 29 s on 16 vCPUs (AMD EPYC).", "r²SCAN+rVV10 single point (66 atoms, 72 k-points): 52 s on 16 vCPUs (AMD EPYC).", "Together these used 22 vCPU-minutes."]}}